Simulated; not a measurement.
{"material": "amorphous SiO₂/largely crystalline HfO₂ with an oxide layer of 50% Cs and 50% Hg", "family": "dipole layers between amorphous silica and largely crystalline hafnia", "design": {"dopant": "Hg", "codopant": "Cs", "share": 50}, "added_cations_1e14_per_cm2": {"Cs": 3.63, "Hg": 3.63}, "method": "Learned potentials made this structure. NEP89 quenched the two films, and PET-MAD relaxed them, and then, with every mass set to 25 u, melted the middle of the stack at 5000 K, held it at 3200 K for 4.5 ps, cooled it to 1400 K in 9 ps and then to 100 K, and relaxed it. r²SCAN at 500 eV (PAW, Γ point, dipole correction) then relaxed it for up to 12 steps, towards 0.12 eV/Å. Atoms tagged 0 stayed where the potentials put them, and those tagged 2 moved as one body. The undoped stacks' and crystalline oxides' values were calculated beforehand in the DFT code, with the same PAW files. A threshold shift is the vacuum step of a blank, which is the same stack with a layer of HfO₂, less this stack's.", "check_against_measurements": "This method missed its check: for six elements, differences between mean shifts were 0.32 V off, where 0.25 was allowed and predicting no change gives 0.44. That supports a large change's direction, and not its size. The other quantities are unchecked. No measured shift was compared for Cs. No measured shift was compared for Hg.", "limits": "There is no silicon channel, gate metal or fixed charge, and the layer was put at the interface by hand. The potentials have no explicit long-range electrostatics. PET-MAD's energies favour large dipoles more than r²SCAN's do, so it probably exaggerates differences between layers. The slab's free faces can set its gap. The melt's height is fixed by an assumed volume for each oxide, which the added thickness mostly repeats.", "note": "This is one small glass. Its step scatters from glass to glass by 0.6 to 1.2 V, depending on the layer, so only the mean of many is a prediction. A state's shares are as the DFT code divides it among the atoms, and another division would give other shares.", "zero_of_the_shifts": "The blank only adds HfO₂ to HfO₂, which should shift nothing, yet its vacuum step lies 0.26 ± 0.05 V from that of the stack with no layer, for an unknown cause. So the zero of these shifts is unsure by about that much, and those from the blank were mostly more negative than the measured ones.", "threshold_shift_of_all_cells_V": {"mean": -1.656, "standard_error": 0.107, "cells": 99, "mean_from_the_stack_with_no_layer": -1.392}, "left_out_of_the_mean_because": "the gap was under 0.2 eV", "r2SCAN": {"vacuum_step_hafnia_less_silica_eV": -0.215, "slab_gap_eV": 0.158, "highest_filled_state_shares": {"O": 0.84, "Si": 0.0, "Hf": 0.04, "Hg": 0.12, "Cs": 0.0}, "lowest_empty_state_shares": {"O": 0.7, "Si": 0.02, "Hf": 0.03, "Hg": 0.25, "Cs": 0.0}, "threshold_shift_V": -0.701, "largest_force_left_eV_per_angstrom": 0.583, "dopants": {"Cs": {"effective_coordination_number": 7.51, "oxygen_bond_angstrom": 3.15, "share_of_its_oxygens_on_Si": 0.54, "share_of_its_oxygens_on_Hf": 0.57}, "Hg": {"effective_coordination_number": 2.65, "oxygen_bond_angstrom": 2.149, "share_of_its_oxygens_on_Si": 0.3, "share_of_its_oxygens_on_Hf": 0.7}}, "Si_O_Si_bridges": 45, "oxygens_on_one_Si": 6, "O_O_bonds": 0}, "structure_from_the_learned_potentials": {"cell_angstrom": [10.5, 10.5, 30.0], "elements": "O O O O O O O O O O Si O O Si O Si O Si Si Si O O Si O Si Si O O O O O O O O O Si Si Si Si O O O O Si Si Si Si O O O O O O Si O Si Si Si O Si Si O O O Si O O O O O O O O O Hf O O Hf O O O O Hf Hf O Hf Hf O O O O O O O Hf Hf Hf O O O Hf O O O O Hf O O O O O Hf Hf O O O O Hf O O O Hf Hf O O Hf Hf O O O Hf O Hf O O Hf Hf O Hf O Hf O O O Hg Cs O Cs Cs O O O O Cs Hg Hg Hg O", "tags": "11111101011001100110110011000111111010000000110010101101010001010100000021221212222211112112111112211221111222121222221121212211222221111121221111111111111111", "positions_angstrom": [[1.445, 6.074, 12.568], [3.992, 5.635, 13.086], [9.73, 10.021, 11.082], [1.441, 0.35, 9.862], [9.938, 5.324, 11.227], [2.385, 3.89, 11.969], [4.453, 9.65, 6.963], [10.12, 1.077, 13.222], [8.537, 1.467, 6.515], [8.005, 6.973, 10.948], [2.82, 5.444, 11.959], [7.376, 3.233, 5.202], [0.946, 4.693, 7.204], [3.423, 2.692, 12.385], [6.118, 0.42, 10.973], [6.876, 3.673, 9.125], [5.668, 2.308, 6.727], [6.971, 0.953, 12.354], [1.548, 1.901, 10.353], [7.638, 4.477, 6.243], [7.592, 4.612, 10.178], [7.0, 2.109, 9.438], [7.037, 1.801, 5.987], [3.736, 7.984, 9.022], [9.702, 2.408, 12.368], [10.442, 10.276, 9.69], [4.227, 7.091, 6.616], [0.634, 2.072, 6.795], [2.06, 8.692, 7.097], [7.944, 10.22, 12.867], [4.888, 3.383, 12.105], [3.428, 5.896, 10.481], [8.092, 2.184, 12.078], [0.147, 2.297, 11.064], [9.694, 6.14, 13.957], [10.15, 5.696, 7.227], [6.714, 6.937, 11.993], [1.544, 3.213, 7.533], [5.978, 0.838, 9.374], [6.539, 0.26, 5.61], [0.088, 8.867, 8.929], [5.784, 6.479, 8.592], [7.687, 3.846, 7.741], [4.573, 2.698, 7.853], [5.286, 4.567, 13.201], [4.61, 6.826, 9.762], [0.469, 8.68, 7.347], [9.09, 5.178, 6.102], [5.45, 7.334, 11.018], [5.279, 3.87, 8.767], [6.539, 7.978, 13.173], [10.352, 9.984, 6.571], [2.914, 1.664, 11.231], [9.564, 10.105, 12.703], [9.738, 0.863, 8.702], [10.413, 5.375, 12.791], [5.798, 6.813, 6.985], [8.784, 5.73, 10.208], [4.536, 1.378, 8.809], [9.944, 0.983, 7.101], [3.575, 8.362, 7.433], [6.552, 5.42, 12.632], [6.461, 5.6, 6.156], [3.286, 2.103, 13.862], [6.073, 9.755, 6.826], [5.965, 1.236, 13.555], [9.519, 5.755, 8.721], [6.605, 8.215, 6.674], [3.15, 3.108, 7.192], [6.627, 10.364, 8.242], [1.504, 2.949, 9.121], [10.481, 7.232, 6.83], [4.742, 1.468, 22.981], [3.522, 7.495, 17.512], [1.24, 8.189, 24.37], [1.237, 9.443, 22.787], [3.508, 10.32, 18.67], [6.488, 5.605, 23.27], [10.023, 3.078, 20.941], [1.242, 6.718, 22.983], [6.488, 4.23, 24.74], [8.236, 9.445, 22.788], [9.989, 5.606, 23.27], [4.741, 2.938, 24.372], [7.923, 2.698, 19.563], [1.235, 4.174, 20.559], [9.923, 1.623, 19.54], [0.936, 2.856, 18.81], [8.239, 6.721, 22.98], [4.397, 5.102, 18.971], [4.642, 10.274, 15.588], [1.242, 4.192, 22.79], [6.463, 0.152, 21.185], [1.456, 5.485, 19.018], [4.772, 9.859, 20.329], [1.261, 9.692, 20.588], [2.83, 1.768, 18.785], [2.991, 1.79, 24.798], [2.989, 4.231, 24.749], [2.979, 0.092, 21.143], [8.364, 4.385, 20.578], [9.985, 1.792, 24.798], [2.991, 7.042, 24.798], [2.842, 2.926, 20.535], [4.448, 7.976, 20.271], [10.258, 6.684, 18.969], [10.367, 6.877, 17.042], [6.489, 9.482, 24.746], [8.24, 1.473, 22.972], [4.74, 6.72, 22.979], [8.679, 0.749, 18.19], [9.987, 0.355, 23.271], [4.644, 4.029, 20.56], [6.488, 7.039, 24.797], [9.989, 7.041, 24.796], [4.745, 9.444, 22.785], [4.736, 4.193, 22.789], [2.989, 0.356, 23.27], [6.084, 10.065, 18.703], [4.987, 2.224, 19.467], [1.238, 1.468, 22.987], [4.872, 1.767, 15.277], [4.741, 8.189, 24.37], [10.058, 0.236, 21.094], [2.99, 9.482, 24.739], [8.239, 2.939, 24.366], [6.677, 1.452, 18.467], [1.787, 9.43, 15.97], [8.239, 4.197, 22.784], [6.494, 1.788, 24.795], [8.238, 8.19, 24.371], [9.988, 4.233, 24.742], [6.492, 0.353, 23.27], [3.018, 5.414, 21.164], [1.456, 7.908, 19.832], [3.23, 6.699, 19.335], [3.432, 9.373, 16.884], [3.353, 2.059, 16.901], [1.239, 2.941, 24.375], [6.33, 2.024, 16.651], [2.99, 5.603, 23.275], [9.984, 9.483, 24.743], [10.084, 5.614, 21.104], [6.464, 4.955, 21.085], [7.932, 9.324, 20.476], [7.922, 4.91, 16.059], [10.346, 8.982, 13.467], [2.568, 5.02, 16.05], [3.402, 9.402, 12.778], [10.172, 3.737, 13.182], [5.375, 3.915, 14.654], [1.096, 0.442, 19.039], [8.699, 5.435, 18.935], [0.487, 1.462, 15.877], [0.021, 7.961, 15.291], [8.311, 9.147, 17.264], [7.327, 8.653, 14.938], [9.272, 8.465, 19.226]]}, "structure_after_r2SCAN": {"cell_angstrom": [10.5, 10.5, 30.0], "elements": "O O O O O O O O O O Si O O Si O Si O Si Si Si O O Si O Si Si O O O O O O O O O Si Si Si Si O O O O Si Si Si Si O O O O O O Si O Si Si Si O Si Si O O O Si O O O O O O O O O Hf O O Hf O O O O Hf Hf O Hf Hf O O O O O O O Hf Hf Hf O O O Hf O O O O Hf O O O O O Hf Hf O O O O Hf O O O Hf Hf O O Hf Hf O O O Hf O Hf O O Hf Hf O Hf O Hf O O O Hg Cs O Cs Cs O O O O Cs Hg Hg Hg O", "tags": "11111101011001100110110011000111111010000000110010101101010001010100000021221212222211112112111112211221111222121222221121212211222221111121221111111111111111", "positions_angstrom": [[1.548, 6.074, 12.558], [4.117, 5.628, 12.998], [9.756, 10.11, 11.04], [1.483, 0.356, 9.818], [9.945, 5.439, 11.261], [2.46, 3.893, 11.943], [4.453, 9.65, 6.963], [10.183, 1.087, 13.239], [8.537, 1.467, 6.515], [8.009, 7.03, 10.852], [2.911, 5.436, 11.914], [7.376, 3.233, 5.202], [0.946, 4.693, 7.204], [3.535, 2.704, 12.288], [6.215, 0.332, 10.925], [6.876, 3.673, 9.125], [5.668, 2.308, 6.727], [7.095, 0.904, 12.256], [1.618, 1.894, 10.328], [7.638, 4.477, 6.243], [7.634, 4.599, 10.173], [6.988, 2.115, 9.457], [7.037, 1.801, 5.987], [3.736, 7.984, 9.022], [9.772, 2.426, 12.367], [10.482, 10.29, 9.65], [4.227, 7.091, 6.616], [0.634, 2.072, 6.795], [2.06, 8.692, 7.097], [8.053, 10.19, 12.849], [4.98, 3.413, 11.939], [3.461, 5.874, 10.429], [8.197, 2.152, 12.003], [0.278, 2.317, 11.123], [9.914, 6.279, 14.006], [10.15, 5.696, 7.227], [6.748, 6.974, 11.92], [1.544, 3.213, 7.533], [5.978, 0.838, 9.374], [6.539, 0.26, 5.61], [0.088, 8.867, 8.929], [5.784, 6.479, 8.592], [7.687, 3.846, 7.741], [4.573, 2.698, 7.853], [5.415, 4.562, 13.048], [4.624, 6.832, 9.737], [0.469, 8.68, 7.347], [9.09, 5.178, 6.102], [5.448, 7.361, 10.999], [5.279, 3.87, 8.767], [6.599, 7.968, 13.145], [10.352, 9.984, 6.571], [3.007, 1.672, 11.154], [9.663, 10.138, 12.646], [9.738, 0.863, 8.702], [10.521, 5.414, 12.77], [5.798, 6.813, 6.985], [8.789, 5.75, 10.19], [4.536, 1.378, 8.809], [9.944, 0.983, 7.101], [3.575, 8.362, 7.433], [6.669, 5.442, 12.525], [6.461, 5.6, 6.156], [3.437, 2.144, 13.767], [6.073, 9.755, 6.826], [6.056, 1.232, 13.388], [9.519, 5.755, 8.721], [6.605, 8.215, 6.674], [3.15, 3.108, 7.192], [6.627, 10.364, 8.242], [1.504, 2.949, 9.121], [10.481, 7.232, 6.83], [5.379, 1.782, 22.425], [4.03, 7.641, 16.942], [1.877, 8.504, 23.815], [1.874, 9.758, 22.231], [4.177, 10.41, 18.217], [7.126, 5.919, 22.714], [10.618, 3.349, 20.434], [1.879, 7.032, 22.427], [7.125, 4.544, 24.184], [8.873, 9.76, 22.232], [10.626, 5.921, 22.714], [5.379, 3.252, 23.816], [8.567, 2.966, 18.983], [1.881, 4.378, 20.088], [10.529, 1.87, 19.058], [1.622, 3.011, 18.433], [8.876, 7.035, 22.424], [5.058, 5.258, 18.41], [4.593, 10.314, 15.314], [1.88, 4.506, 22.235], [7.099, 0.467, 20.597], [2.086, 5.675, 18.532], [5.399, 9.988, 19.886], [1.809, 9.856, 20.058], [3.442, 1.864, 18.551], [3.628, 2.104, 24.242], [3.626, 4.545, 24.193], [3.549, 0.358, 20.542], [8.988, 4.642, 20.043], [10.622, 2.106, 24.242], [3.629, 7.356, 24.242], [3.492, 3.163, 20.17], [5.171, 8.098, 19.75], [10.929, 6.892, 18.586], [11.262, 6.915, 16.559], [7.126, 9.796, 24.19], [8.877, 1.787, 22.416], [5.377, 7.034, 22.423], [9.272, 0.916, 17.747], [10.624, 0.67, 22.715], [5.293, 4.243, 20.07], [7.125, 7.353, 24.241], [10.627, 7.355, 24.24], [5.383, 9.759, 22.23], [5.374, 4.507, 22.233], [3.626, 0.67, 22.714], [6.756, 10.141, 18.274], [5.596, 2.399, 19.061], [1.876, 1.782, 22.431], [5.119, 1.823, 15.132], [5.378, 8.504, 23.814], [10.683, 0.528, 20.562], [3.627, 9.797, 24.183], [8.877, 3.254, 23.811], [7.253, 1.577, 18.136], [1.708, 9.363, 15.588], [8.877, 4.512, 22.229], [7.131, 2.103, 24.239], [8.876, 8.504, 23.816], [10.625, 4.547, 24.186], [7.129, 0.667, 22.714], [3.68, 5.679, 20.603], [2.225, 8.126, 19.245], [3.924, 6.864, 18.843], [3.476, 9.453, 16.628], [3.811, 2.243, 16.661], [1.877, 3.255, 23.819], [6.732, 1.99, 16.318], [3.628, 5.917, 22.719], [10.622, 9.797, 24.187], [10.741, 5.906, 20.532], [7.097, 5.204, 20.51], [8.592, 9.536, 19.981], [7.65, 5.084, 16.18], [10.54, 8.926, 13.185], [2.97, 5.018, 15.797], [3.707, 9.451, 12.599], [10.17, 3.809, 13.174], [5.551, 3.888, 14.481], [1.701, 0.547, 18.447], [9.327, 5.735, 18.414], [1.042, 1.882, 15.567], [0.482, 7.915, 14.896], [8.933, 9.472, 16.867], [7.621, 8.53, 14.836], [10.173, 8.733, 18.925]]}, "run_times": ["melt and quench of 2 cells with the learned potential PET-MAD, 64 runs (158 atoms): 2,548 to 8,130 s each on 4 vCPUs (AMD EPYC, Intel Xeon).", "r²SCAN relaxation, 119 runs (158 atoms): 164 to 1,508 s each on 16 vCPUs (AMD EPYC, Intel Xeon).", "HSE06 single point, 3 runs (158 atoms): 474 to 675 s each on 16 vCPUs (AMD EPYC)."]}